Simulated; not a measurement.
{"fragment": "cyclo[CCCH2CHCHCCH2CH]", "formula": "C8H7", "face": "Rh(111)", "about": "Part of a network of reactions for the thermal atomic layer deposition of Rh on itself. The slab was cut from the crystal at rev-vdW-DF2's lattice (a = 3.811 Å), and is 6.6 Å thick, with its lowest 50% of atoms held. In rev-vdW-DF2's tests of this slab with Cl, CO and an adatom, a finer k-mesh than the energies' moved an energy of adsorption by up to 0.01 eV (0.6%), a wider cell (where the site was the same) by 0.04 eV (2.1%), and more held layers by 0.06 eV (3.0%), where the percentages are of those energies' mean size. The clean slab has no moment in rev-vdW-DF2, but r²SCAN+rVV10 has a magnetic state that is 3 meV an atom lower, which isn't used.", "method": "Plane-wave PAW DFT. rev-vdW-DF2 made the structures and vibrations, from starts that learned potentials proposed, and r²SCAN+rVV10, optB88-vdW and RPBE are single points on those structures. optB88-vdW is close kin to rev-vdW-DF2, so their agreement shows little, and RPBE has no dispersion, so it binds large fragments too weakly. A star marks what is adsorbed. Each fragment is alone in its cell on a clean face, where a film that grows is crowded and rough. Energies are electronic, with no zero-point energy unless they say so. The slab is Rh64, with its lowest 32 atoms held, in a cell of 1.01 nm² by 22.5 Å, with a dipole correction. Its k-mesh is 2×2 shifted for structures and 3×3 shifted for energies, which are extrapolated from a Gaussian smearing of 0.2 eV. Each energy had a search for lower electronic states. rev-vdW-DF2's also tested for a magnet, and the other methods have spin only where it found one. Free molecules and solids were relaxed in rev-vdW-DF2 too, in cells and meshes of their own, and each method has one cutoff for them and the slab. Atoms count as bonded within 1.22 times the sum of their covalent radii plus 0.1 Å, and hollows of different stacking aren't told apart. Wavenumbers are with the slab held still, so by the reduced mass the stretch of a bond to one of its atoms is too low, by up to about half where that atom is much the lighter.", "search": "The learned potential PET-MAD relaxed 112 starts, which were made by docking it at random sites. It then tried 96 changes to the lowest. Another learned potential relaxed 144 more starts. DFT relaxed 2 of the proposed structures.", "known_errors": ["Against 9 binding energies of H, O and small molecules on Ru, Rh and Ir, derived from measurements, the mean absolute error was 0.33 eV (29% of the mean size) in rev-vdW-DF2, 0.49 (43%) in r²SCAN+rVV10, 0.33 (29%) in optB88-vdW and 0.29 (25%) in RPBE. In rev-vdW-DF2, all of them were too strong. RPBE's error is mostly that of NH₃ and two alkanes, which it binds too weakly or not at all. In rev-vdW-DF2, 7 differences between them of over 0.2 eV (0.61 on average) were 25% off, and 100% had the right sign. So rev-vdW-DF2 missed our pass mark (0.2 eV and 25%, with differences under 50% off and 85% right in sign). Trends between faces are barely tested. No measured case had a halogen, a precursor or a large ligand, or was on Mo or a compound.", "A random 75 early fragments were searched again, about three times as hard and from another seed. In rev-vdW-DF2 that found a state over 0.1 eV lower (3% of a mean formation energy) in 6 of them, by at most 0.8 eV. The larger ones among them had had about 50 to 65 starts on PET-MAD, where later ones have 112."], "first_starts_that_became_something_else_on_PET-MAD": {"[C]1[CH][CH2][C]2[CH][CH][CH2][C]12*": 4, "cyclo[CCCH2CCHCCH2CH]* + H*": 2, "cyclo[CCCH2CHCCCH2CH]* + H*": 2, "[C]1[C][CH]2[CH2][C]2[CH][CH][CH2]1*": 1, "others": 4}, "formation_energy_eV": {"reaction": "8 CH4(g) → cyclo[CCCH2CHCHCCH2CH]* + 12.5 H2(g)", "rev-vdW-DF2": 7.53, "r²SCAN+rVV10": 8.39, "optB88-vdW": 7.73, "RPBE": 10.68, "range": "3.15 eV, 37% of their mean size (0.86 eV without RPBE)", "signs": "agree"}, "in_rev-vdW-DF2": {"bonded": "C to 2 Rh (×3); C to 1 Rh (×3)", "bonds_to_the_slab_Å": {"C1–Rh(s)": [1.98, 2.19], "C2–Rh(s)": [2.03, 2.13], "C6–Rh(s)": [2.17], "C8–Rh(s)": [2.1], "C10–Rh(s)": [2.04, 2.1], "C14–Rh(s)": [2.15]}, "own_bonds_Å": {"C1–C2": 1.41, "C2–C3": 1.51, "C3–C6": 1.54, "C6–C8": 1.5, "C8–C10": 1.48, "C10–C11": 1.53, "C1–C14": 1.47, "C11–C14": 1.52}, "bader_charge_e": -0.5, "bader_charges_e": {"C1": -0.2, "C2": -0.18, "C3": 0.06, "C6": -0.08, "C8": -0.09, "C10": -0.19, "C11": 0.04, "C14": -0.06}, "work_function_eV": {"clean": 5.43, "with_it": 4.44}, "d_band_centre_of_the_bonded_atoms_when_clean_eV": -1.77, "largest_move_of_a_slab_atom_Å": 0.2, "wavenumbers_cm-1": "163 174 205 277 299 345 382 401 404 429 451 493 571 585 661 715 745 804 821 853 861 910 927 947 978 992 1046 1073 1104 1129 1175 1192 1243 1253 1288 1349 1394 1418 2866 2876 2920 2946 2971 2981 2999", "structure_Å": "C1 0.00 0.00 1.59; C2 1.41 0.02 1.67; C3 2.34 -0.56 2.71; H4 1.81 -0.73 3.67; H5 3.15 0.15 2.91; C6 2.93 -1.87 2.17; H7 3.84 -2.19 2.71; C8 1.97 -3.00 1.97; H9 2.15 -3.90 2.59; C10 0.56 -2.68 1.64; C11 -0.45 -2.18 2.67; H12 0.03 -2.01 3.65; H13 -1.24 -2.93 2.84; C14 -1.04 -0.89 2.12; H15 -1.85 -0.42 2.70; Rh(s) -0.48 1.12 0.04; Rh(s) 0.89 -1.31 0.08; Rh(s) 2.24 1.03 0.12; Rh(s) 3.64 -1.37 0.18; Rh(s) 2.32 -3.67 0.02; Rh(s) -0.39 -3.66 0.13; Rh(s) -1.83 -1.27 0.15"}, "run_times": ["a search for a fragment's poses with the learned potential PET-MAD (79 atoms): 385 s on 16 vCPUs (AMD EPYC).", "relaxations with a learned potential, and not DFT (79 atoms): 19 s on one shared H100.", "rev-vdW-DF2 relaxation of a slab, 3 runs (64 to 79 atoms): 27 to 105 s each on 16 vCPUs (AMD EPYC).", "rev-vdW-DF2 single point on a slab, with a search for lower electronic states, 3 runs (64 to 79 atoms): 21 to 277 s each on 16 vCPUs (AMD EPYC).", "r²SCAN+rVV10 single point on a slab, with a search for lower electronic states, 2 runs (64 to 79 atoms): 103 to 151 s each on 16 vCPUs (AMD EPYC).", "optB88-vdW single point on a slab, with a search for lower electronic states, 2 runs (64 to 79 atoms): 43 to 76 s each on 16 vCPUs (AMD EPYC).", "RPBE single point on a slab, with a search for lower electronic states, 2 runs (64 to 79 atoms): 26 to 55 s each on 16 vCPUs (AMD EPYC).", "rev-vdW-DF2 force constants of an adsorbate by finite differences in the DFT code, 3 runs (79 atoms): 453 to 505 s each on 16 vCPUs (AMD EPYC)."]}